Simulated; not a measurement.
{"formula": "Sc3PtZn2", "space_group": "P-3m1", "property": "electron–phonon coupling and superconductivity", "method": {"name": "Harmonic phonons and their coupling to the electrons by linear response in PBEsol, with spin–orbit coupling, and then the isotropic Eliashberg equations, with an assumed μ* of 0.13, the conventional value (arXiv:cond-mat/9604124), which we take at the phonons' root mean square energy", "program": "dft", "known_error": "In our tests on 11 heavy superconductors it gave 0.4 to 3.4 times the measured transition temperatures, and typically 0.8 times."}, "notes": ["The mesh of phonons stands for a supercell 11 Å wide. The electrons' smearing of 0.4 eV, with which the phonons were calculated, can hide a weak charge-density wave. For the sums over the Fermi surface, the phonons and their coupling were interpolated onto a much denser mesh.", "Spin fluctuations are left out, and if they are strong here they would lower the transition, or remove it.", "Our own script gets the gap at 0 K, which is Δ and not 2Δ, from the isotropic transition by Mitrović's fit, the coherence length from that gap, and the penetration depth from λ and the plasma energy, as means over directions for a crystal without defects.", "It's in PBEsol since we don't run r²SCAN's linear response with spin–orbit coupling."], "caution": "Some of these results are doubtful; see the notes after them.", "structure": {"cell": {"a": 4.673, "c": 5.73}, "sites": [["Sc", "1a", 0, 0, 0], ["Sc", "2d", "1/3", "2/3", 0.3411], ["Pt", "1b", 0, 0, 0.5], ["Zn", "2d", "1/3", "2/3", 0.8479]], "relaxed_in": "r²SCAN", "starting_structure": "a calculated one from the Alexandria database"}, "values": {"electron_phonon_coupling_lambda": 0.56, "lambda_by_the_element_that_moves": {"Sc": 0.18, "Pt": 0.22, "Zn": 0.16}, "three_lowest_branches_share_of_lambda_percent": 48, "most_strongly_coupled_share_of_the_zone_that_gives_half_of_lambda_percent": 42, "superconducting_temperature_K": 1.2, "superconducting_temperature_at_other_mu_star_K": {"0.10": 1.9, "0.16": 0.74}, "superconducting_temperature_anisotropic_K": 1.4, "superconducting_temperature_by_mcmillans_formula_K": 1.5, "superconducting_temperature_by_allen_and_dynes_formula_K": 1.5, "superconducting_gap_meV": 0.19, "gap_spread_percent": 41, "london_penetration_depth_nm": 68, "coherence_length_nm": 240, "sommerfeld_coefficient_with_phonon_enhancement_mJ_per_K2_per_mol_of_formula_units": 17, "states_of_both_spins_at_fermi_level_per_eV_per_atom": 0.77, "plasma_energy_eV": 3.6, "root_mean_square_fermi_speed_1e6_m_per_s": 0.34, "coupling_weighted_logarithmic_mean_phonon_energy_meV": 10, "coupling_weighted_root_mean_square_phonon_energy_meV": 16, "lambda_times_mean_square_phonon_energy_meV2": 140, "phonon_energy_below_which_half_of_lambda_lies_meV": 8.9, "highest_phonon_energy_meV": 34}, "ground_state": {"method": "r²SCAN", "program": "dft", "energy_above_hull_meV_per_atom": 0, "magnetic_order": "none"}, "notes_on_the_results": {"notes": ["The values aren't for the structure given, but for the one to which it relaxes again in PBEsol without spin–orbit coupling, where its volume is 2.4% smaller.", "The density of states is averaged over much less than 0.1 eV, and a mean over that range differs from it.", "The anisotropic transition temperature is from equations that let the gap vary over the Fermi surface, and follow the density of states away from the Fermi level. At a quarter of that temperature, the middle 90% of the states at the Fermi level have gaps of 0.17 to 0.25 meV, a spread of 41% of their mean.", "With an eighth of the points on the mesh for the Fermi surface, λ comes out within 1%, and the transition within 0.1 K. The full mesh's density of states is within 3% of the converged one. The phonons' own mesh wasn't refined. At q = (0.5, 0, 0) and q = (0.5, 0, 0.5) in the reciprocal axes of the cell that is given, where a distortion would double the primitive cell, the phonons are merely interpolated, so an instability there could be missed."]}, "run_times": {"this_property": ["PBEsol single point, 2 runs (6 atoms): 5 s (100 k-points) and 15 s (972 k-points) on 4 vCPUs (Intel Xeon Platinum 8488C).", "PBEsol relaxation (6 atoms, 448 k-points, 5 steps): 12 s on 4 vCPUs (Intel Xeon Platinum 8488C).", "PBEsol+SOC DFPT electron–phonon coupling with its ground state, Boltzmann resistivity and Eliashberg equations (6 atoms, 486 k-points, 18-point q-mesh, 9,216-point fine k- and q-mesh): 32 min on 60 vCPUs (Intel Xeon).", "Together these used 32 vCPU-hours."]}}